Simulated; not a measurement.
{"material": "amorphous Fe₇₂B₂₀Ta₈", "nominal_atomic_percent": {"B": 20.0, "Fe": 72.0, "Ta": 8.0}, "how_its_cells_were_made": "The learned potential PET-OMat-S 1.0 cooled 4 melts of about 100 atoms (starting temperature 3400 to 4300 K) at 94 to 120 K/ps, with its pressure corrected to DFT's, to 45% of their starting temperature, and then to 300 K in a few ps. VASP, in r²SCAN at one k-point, with collinear spin from a ferromagnetic start, then relaxed each glass's atoms and volume at 0 K. So fast a quench leaves more disorder than a real glass has, and the composition may really crystallise or unmix.", "cell": "Number 4 of 4. One cell's values scatter about the glass's.", "atoms_in_the_cell": {"B": 20, "Fe": 72, "Ta": 8}, "structure": {"method": "A learned potential's quench, relaxed in r²SCAN by VASP.", "cubic_cell_side_angstrom": 10.333, "positions_angstrom": {"B": [[8.03, 8.31, 8.45], [5.66, 4.88, 8.28], [7.26, 4.13, 8.23], [0.59, 5.19, 7.46], [7.45, 10.16, 5.07], [3.05, 0.13, 5.9], [1.1, 8.36, 7.74], [8.7, 8.78, 1.51], [3.43, 3.32, 2.49], [2.61, 10.03, 4.31], [3.32, 6.53, 5.04], [2.61, 4.92, 2.45], [4.25, 4.13, 7.44], [5.38, 8.52, 3.9], [9.65, 0.89, 9.96], [5.36, 0.79, 2.56], [2.83, 0.37, 1.36], [6.18, 3.61, 1.67], [0.33, 5.76, 5.82], [7.7, 5.99, 4.71]], "Fe": [[7.25, 5.39, 0.74], [5.33, 6.25, 10.02], [3.75, 8.54, 5.22], [3.7, 2.35, 8.89], [1.71, 7.21, 6.14], [8.72, 5.21, 6.41], [5.74, 0.99, 9.46], [0.6, 4.55, 1.93], [7.35, 8.12, 4.31], [3.97, 9.47, 2.81], [9.63, 7.3, 4.86], [2.46, 3.69, 0.46], [1.34, 1.28, 4.92], [9.1, 1.11, 5.41], [9.33, 9.49, 3.57], [9.19, 7.41, 10.12], [3.73, 7.82, 9.55], [5.43, 2.84, 3.44], [1.52, 5.76, 4.07], [3.51, 10.25, 9.56], [3.33, 1.42, 3.31], [4.67, 0.44, 7.27], [8.82, 9.04, 6.31], [6.99, 7.9, 0.32], [9.58, 5.07, 3.88], [1.56, 1.13, 10.03], [9.36, 4.23, 8.55], [6.62, 5.06, 3.17], [3.08, 8.94, 7.51], [7.34, 7.14, 6.55], [9.97, 2.29, 3.45], [7.5, 1.26, 3.49], [7.4, 6.17, 8.68], [8.15, 2.81, 6.94], [2.59, 8.66, 1.22], [1.92, 3.44, 3.92], [0.11, 9.6, 0.69], [5.93, 8.99, 6.1], [2.61, 4.94, 6.32], [1.51, 2.08, 1.91], [1.61, 3.52, 8.35], [1.24, 8.0, 9.76], [5.79, 8.76, 8.66], [5.46, 6.66, 4.69], [4.57, 4.81, 1.56], [1.68, 8.2, 3.97], [2.66, 6.22, 0.73], [10.31, 2.91, 0.03], [5.18, 9.63, 0.75], [2.22, 1.01, 7.57], [6.48, 1.76, 5.63], [8.01, 3.44, 4.56], [8.99, 0.88, 1.62], [5.87, 3.61, 10.02], [9.81, 7.08, 7.62], [6.64, 1.59, 1.22], [8.19, 6.9, 2.47], [5.59, 7.21, 2.16], [6.87, 9.49, 2.42], [2.03, 6.47, 8.29], [9.91, 9.46, 8.6], [5.06, 0.3, 4.57], [5.84, 2.65, 7.76], [1.26, 10.2, 2.74], [4.0, 4.77, 4.12], [3.39, 6.89, 2.94], [0.92, 9.55, 6.0], [0.62, 5.42, 9.94], [7.91, 10.0, 10.12], [3.58, 4.97, 9.15], [7.96, 2.31, 9.49], [4.16, 1.94, 1.01]], "Ta": [[7.4, 0.3, 7.59], [8.5, 3.51, 1.83], [0.26, 3.44, 5.88], [6.12, 4.5, 5.95], [0.34, 7.26, 2.01], [4.53, 6.68, 7.19], [10.15, 1.54, 7.85], [3.69, 2.53, 5.88]]}}, "density": {"method": "The volume that VASP's r²SCAN gave after the learned potential's quench.", "known_error": "Against 31 measured amorphous metals it was 3% high on average, and its root-mean-square error in a change was 9%.", "g_per_cm3": 8.56}}